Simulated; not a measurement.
{"formula": "CsSrNp2O7", "space_group": "C2/m", "property": "orbital make-up of the electronic states", "method": {"name": "r²SCAN+U (U = 1 eV on Np), with Löwdin's projections of the states", "program": "our DFT code", "known_error": "We haven't tested it with a U on an f shell, and without a U another choice of orbitals often changes a share by 10 to 60% of itself, and typically moves a centre by 0.1 eV, or by 0.3 for an early metal's d and 0.7 for a metal's p."}, "notes": ["Our DFT code projects the states on free atoms' orbitals, made orthogonal by Löwdin's method, and our own script averages over energy, so counts and shares are approximate.", "A shell's centre is the mean energy of the middle 80% of its filled states, over all its element's atoms, and its marks are the means around their 10% and 90% points. Its count includes its share of the bonds, so a formally empty shell has one too.", "What a shell has below the lowest energy that is counted, as in the 2s bands of N, O and F, is left out, so its count can be short.", "Energies are from the valence-band top, and states are counted down to −12 eV, or −17 for Cs 5p. A shell may have gaps between its marks, so its centre is a mean and needn't be a level. Weight in a distant band can pull a mark far out, and the centre too.", "The U lowers the filled states of the shell that it acts on and raises the empty ones, so these figures depend on its size.", "In reality the 5f states of Np are much changed by spin–orbit coupling and by correlation, which are left out, so their figures are only a rough guide.", "The shares of the highest filled and the lowest empty state are means over any states that are degenerate with them. Those within 0.3 eV can differ, since a flatter band nearby can outweigh that state.", "The rest of the states lies in shells that aren't named, such as most elements' outer s, or in no orbital, as between the atoms. Most metals' empty p shells aren't projected on, so their neighbours' counts and shares take in part of that weight.", "The empty d shell of Sr is projected on for the shares, and not for the counts.", "The empty d shell of Cs isn't projected on, so the other atoms' shares take in part of that weight.", "The d shells of Sr and Np are wide enough to take in part of the neighbours' states, so their weight in the filled states can be too high.", "These states are calculated without spin–orbit coupling, which would split Cs 5p.", "The remaining notes are on the crystal's structure and ground state.", "The ground state's moments on neptunium are the spins alone, without the orbital moments that spin–orbit coupling brings. The real moments on neptunium, and their order, may be quite different, or they may vanish.", "With spin–orbit coupling a gap in r²SCAN+U is usually too narrow, so it needn't be nearer the real one than the gap without.", "r²SCAN+U can choose the wrong magnetic order, or give one to a crystal that really has none.", "With a U, an order of the f orbitals can distort a crystal far more than it really does."], "caution": "The crystal's structure or ground state is in some doubt; see the notes after the results.", "values": {"filled_shells": {"Cs 5p": {"electrons_per_atom": 5.9, "centre_eV": -7.67, "lower_mark_eV": -7.9, "upper_mark_eV": -7.3}, "Np 6d": {"electrons_per_atom": 1.6, "centre_eV": -4.06, "lower_mark_eV": -5.0, "upper_mark_eV": -2.8}, "Np 5f": {"electrons_per_atom": 3.6, "centre_eV": -2.03, "lower_mark_eV": -3.6, "upper_mark_eV": -0.3}, "O 2p": {"electrons_per_atom": 4.6, "centre_eV": -3.03, "lower_mark_eV": -4.7, "upper_mark_eV": -1.5}}, "shares_within_0.3_eV_of_the_valence_band_top_percent": {"Np 5f": 80, "O 2p": 17, "Np 6d": 1, "Sr 4d": 1, "the rest": 2}, "shares_within_0.3_eV_of_the_conduction_band_bottom_percent": {"Np 5f": 86, "O 2p": 8, "Np 6d": 3, "Sr 4d": 1, "the rest": 2}, "shares_of_the_highest_filled_state_percent": {"Np 5f": 71, "O 2p": 25, "the rest": 3}, "shares_of_the_lowest_empty_state_percent": {"Np 5f": 92, "O 2p": 5, "Np 6d": 1, "the rest": 2}}, "structure": {"cell": {"a": 22.588, "b": 6.027, "c": 6.046, "beta": 105.03}, "sites": [["Cs", "2a", 0, 0, 0], ["Cs", "2d", 0, 0.5, 0.5], ["Sr", "4i", 0.2492, 0, 0.2521], ["Np", "4i", 0.1519, 0, 0.6534], ["Np", "4i", 0.3453, 0, 0.8499], ["O", "4i", 0.067, 0, 0.6036], ["O", "4i", 0.2464, 0, 0.6859], ["O", "4i", 0.4304, 0, 0.9842], ["O", "8j", 0.1549, 0.2574, 0.3933], ["O", "8j", 0.1785, 0.2568, 0.9347]], "relaxed_in": "r²SCAN+U (U = 1 eV on Np)", "starting_structure": "a calculated one from the Alexandria database"}, "ground_state": {"method": "r²SCAN+U", "program": "our DFT code", "energy_above_hull_meV_per_atom": 79, "magnetic_order": "antiferromagnetic"}, "repeats": [{"of": "the analysis of the shells", "report": ["Our own script projected VASP's r²SCAN+U states of our DFT code's structure on free atoms' orbitals, made orthogonal by Löwdin's method, so counts and shares are approximate.", "VASP can't search for the lowest filling of the f orbitals, so it was started from the one that our DFT code found, and kept that.", "Filled states per atom, of the shells that this analysis covers, with their centre, and in brackets their mean energies around the 10% and the 90% mark: Cs 5p, 5.9 electrons at −7.71 eV (−7.95 to −7.32); Np 6d, 1.6 electrons at −4.11 eV (−5.03 to −2.81); Np 5f, 3.6 electrons at −2.03 eV (−3.68 to −0.32); O 2p, 4.7 electrons at −3.07 eV (−4.72 to −1.59).", "Energies are from the valence-band top, and states are counted down to −12 eV, or −17 for Cs 5p. A shell may have gaps between its marks, and a little weight in a distant band can pull either one far out. The d shell of Np is wide enough to take in part of its neighbours' states, so its count can be too high.", "The highest energy at which Cs 5p holds most of the states is −7.30 eV, and the next band begins 2.10 eV above that.", "In reality the 5f states of Np are much changed by spin–orbit coupling and by correlation, which are left out, so their figures are only a rough guide.", "VASP's U acts on other orbitals than our DFT code's. In our tests on eleven crystals it gave the metal's d states 1 to 9 percentage points more of the valence edge, and in one the lowest empty state was another band's. It put the d states' centre up to 0.4 eV higher in the five where that was compared, and in two of those the anion's p centre 0.3 to 0.6 eV lower."]}, {"of": "the analysis of the band edges", "report": ["Our own script projected VASP's r²SCAN+U states of our DFT code's structure on free atoms' orbitals, made orthogonal by Löwdin's method, so counts and shares are approximate.", "VASP can't search for the lowest filling of the f orbitals, so it was started from the one that our DFT code found, and kept that.", "States within 0.3 eV of the valence-band top: 81% Np 5f, 15% O 2p, 1% Np 6d and 1% Sr 4d. The highest filled state itself is 73% Np 5f, 24% O 2p and 3% in other orbitals.", "States within 0.3 eV of the conduction-band bottom: 85% Np 5f, 9% O 2p, 3% Np 6d and 1% Sr 4d. The lowest empty state itself is 92% Np 5f, 5% O 2p and 1% Np 6d.", "The analysis covers only Sr 4d, Np 6d, Np 5f and O 2p, so any other shell, such as the s of Cs, Sr and Np, counts among the other orbitals, however large its part.", "In reality the 5f states of Np are much changed by spin–orbit coupling and by correlation, which are left out, so their figures are only a rough guide.", "VASP's U acts on other orbitals than our DFT code's. In our tests on eleven crystals it gave the metal's d states 1 to 9 percentage points more of the valence edge, and in one the lowest empty state was another band's. It put the d states' centre up to 0.4 eV higher in the five where that was compared, and in two of those the anion's p centre 0.3 to 0.6 eV lower."]}], "notes_on_the_results": {"notes": ["The highest energy at which Cs 5p holds most of the states is −7.27 eV, and the next band begins 2.10 eV above that.", "The remaining notes are on the crystal's structure and ground state.", "The crystal's relaxation began in space group P4/mmm with 11 atoms in the primitive cell, and didn't keep that symmetry.", "The electrons with a U may settle in several states, and this is the lowest that a search found in this cell."]}, "run_times": {"this_property": ["Our DFT code, r²SCAN+U single point with density of states, 2 runs (22 atoms, 5×5×5 k-mesh, 10×10×10 k-mesh for the density of states, spin-polarised): 4.4 to 13 min each on 16 vCPUs.", "Of these, the runs added for the analysis of the shells (methods run: r²SCAN+U) used 70 vCPU-minutes.", "Of these, the runs added for the analysis of the band edges (methods run: r²SCAN+U) used 3.3 vCPU-hours.", "A calculation may also rest on runs that weren't added for it."]}}